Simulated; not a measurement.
{"formula": "Ag3Au4Al2", "space_group": "C2/m", "property": "relaxed structure and formation energy", "method": {"name": "r²SCAN", "program": "dft", "known_error": "On alloys and other crystals with few anions or none in our tests, it missed measured formation enthalpies by 0.05 eV per atom and volumes by 1.5% on average. Its competing phases and elements may have used any of our builds. Put on one zero, their energies agreed within 0.13 meV per atom in nine of ten, but about one magnetic run in fifty ended in another state."}, "notes": ["A learned potential took the relaxation's first steps, and DFT finished it. No distortion of lower symmetry was looked for, except any that an order of spins or orbitals brings, so the crystal may be unstable against one.", "The values with spin–orbit coupling rest on a further run, with no atom moved. All the others leave it out.", "The hull is built from a list of measured and predicted phases of these elements, in the same method. Most of those were relaxed by a learned potential and then loosely by DFT, which in a few left the potential's cell as it was.", "In our tests the cohesive energies of 22 transition metals missed by 0.4 eV per atom on average, and a compound carries its elements' errors in proportion.", "The states at the Fermi level are averaged over about 0.1 eV.", "A label such as Ag1 counts that element's sites, in the structure's order.", "The formation energy is relative to fcc Ag, fcc Au and fcc Al.", "Our list of phases has no other structure of this formula, so none was compared."], "structure": {"cell": {"a": 9.586, "b": 3.523, "c": 9.447, "beta": 107.18}, "sites": [["Ag", "2a", 0, 0, 0], ["Ag", "4i", 0.3417, 0, 0.4477], ["Au", "4i", 0.0147, 0, 0.3131], ["Au", "4i", 0.3103, 0, 0.1204], ["Al", "4i", 0.3239, 0, 0.7656]], "relaxed_in": "r²SCAN", "before_relaxation": {"source": "a calculated one from the Alexandria database", "space_group": "C2/m", "cell": {"a": 9.716, "b": 3.623, "c": 9.287, "beta": 106.63}, "sites": [["Ag", "2a", 0, 0, 0], ["Ag", "4i", 0.3396, 0, 0.4458], ["Au", "4i", 0.0149, 0, 0.3165], ["Au", "4i", 0.3124, 0, 0.1207], ["Al", "4i", 0.3267, 0, 0.7687]]}}, "values": {"formation_energy_eV_per_atom": -0.175, "energy_above_hull_meV_per_atom": 54, "cohesive_energy_eV_per_atom": 3.45, "band_gap_eV": 0.0, "states_at_fermi_level_per_eV_per_atom": 0.23, "unenhanced_sommerfeld_coefficient_mJ_per_K2_per_mol_of_atoms": 0.54, "density_g_per_cm3": 12.7, "volume_Å3_per_atom": 16.93, "magnetic_order": "none", "formation_energy_with_spin_orbit_eV_per_atom": -0.184, "band_gap_with_spin_orbit_eV": 0.0, "states_at_fermi_level_with_spin_orbit_per_eV_per_atom": 0.23, "dimensions_of_bonding": 3, "is_polar": false, "nearest_neighbours_Å": {"Au–Al": 2.59, "Ag–Al": 2.79, "Ag–Au": 2.85}, "neighbours": {"Ag1": "8 Au (2 at 2.85, 2 at 2.92 and 4 at 2.99 Å), 4 Al at 2.94 Å and 2 Ag at 3.52 Å", "Ag2": "3 Al (2 at 2.79 and 1 at 3.06 Å), 3 Ag (2 at 2.86 and 1 at 2.90 Å) and 6 Au at 2.87 to 3.02 Å [distorted cuboctahedron]", "Au1": "3 Al (2 at 2.59 and 1 at 3.11 Å), 2 Au at 2.85 Å and 6 Ag at 2.87 to 3.01 Å", "Au2": "2 Al at 2.60 Å, 4 Au (2 at 2.84 and 2 at 2.85 Å) and 4 Ag (1 at 2.85, 2 at 2.99 and 1 at 3.02 Å)", "Al": "5 Au (2 at 2.59, 2 at 2.60 and 1 at 3.11 Å) and 5 Ag (2 at 2.79, 2 at 2.94 and 1 at 3.06 Å)"}, "shortest_distances_of_other_pairs_Å": {"Al–Al": 3.52}, "lowest_mixture_of_other_formulas": [{"formula": "Au7Al4", "space_group": "P2_1/m", "share_of_atoms": 0.489, "formation_energy_eV_per_atom": -0.349, "structure_is_from": "our own calculations"}, {"formula": "Ag3Au", "space_group": "Pm-3m", "share_of_atoms": 0.444, "formation_energy_eV_per_atom": -0.059, "structure_is_from": "the Materials Project"}, {"formula": "AuAl2", "space_group": "Fm-3m", "share_of_atoms": 0.067, "formation_energy_eV_per_atom": -0.483, "structure_is_from": "the Materials Project"}], "energy_above_that_mixture_meV_per_atom": 54}, "notes_on_the_results": {"notes": ["No lower state came from starting with parallel spins."]}, "run_times": {"relaxation_and_ground_state": ["The learned potential PET-MAD, first guess at the structure, which DFT may not use (9 atoms): 13 s on 4 vCPUs (AMD EPYC).", "r²SCAN single point, 4 runs (9 atoms): from 12 s (80 k-points, spin-polarised) to 20 s (200 k-points, spin-polarised, light settings) on 4 vCPUs (AMD EPYC), summing to 61 s.", "r²SCAN single point (9 atoms, 675 k-points): 11 s on 16 vCPUs (AMD EPYC).", "r²SCAN relaxation, 2 runs (9 atoms): 12 s (240 k-points, 7 steps) and 32 s (675 k-points, 8 steps) on 16 vCPUs (AMD EPYC).", "r²SCAN single point with band energies (9 atoms, 288 k-points, bands at 420 k-points): 12 s on 16 vCPUs (AMD EPYC).", "r²SCAN single point with density of states (9 atoms, 135 k-points, 1,080-point k-mesh for the density of states): 12 s on 16 vCPUs (AMD EPYC).", "r²SCAN+SOC single point with density of states (9 atoms, 135 k-points, 1,080-point k-mesh for the density of states): 37 s on 16 vCPUs (AMD EPYC).", "Together these used 36 vCPU-minutes."]}}